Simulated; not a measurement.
{"formula": "CaGa2Se4", "space_group": "Fddd", "property": "point defect", "of": {"defect": "interstitial H"}, "method": {"name": "HSE06 supercell at one k-point, with the atoms held where r²SCAN left them after a search in PBEsol, and corrected for its size", "program": "VASP 6.6.1, with our DFT code for the band gap and the permittivities, and pydefect 0.10.1 for the correction", "known_error": "Hydrogen's levels were 0.09 eV from measured ones on average in eight semiconductors, though in wide gaps it came out deep where a shallow state is also seen."}, "notes": ["Charges from +1 to −1 were calculated, in a supercell of 56 atoms whose images lie 12.3 Å apart. There, at one mean-value k-point, away from Γ, VASP relaxed eleven defect structures with PBEsol, and then, with r²SCAN, the best at each charge that the defect held. A relaxation stops, often at its first step in the second functional, once it is predicted to gain under 4 meV more in the first or 8 meV in the second, and that gain is counted. One that runs out of steps may have up to 50 meV left. The size correction (after Kumagai and Oba) uses a static permittivity of 9.8 to 12.6 by axis.", "Only its likeliest places were calculated, so a lower one may have been missed. Only the nearest neighbours are listed, so longer bonds may be left out.", "The remaining notes are on the crystal's structure and ground state.", "The gap in r²SCAN is typically 20 to 30% too narrow, by our tests."], "caution": "Some of these results are doubtful; see the notes after them.", "values": {"host_band_gap_eV": 3.03, "stable_charges": [1, -1], "transition_levels": [{"charges": "+1/-1", "above_valence_band_eV": 1.92, "below_conduction_band_eV": 1.11}]}, "structure": {"origin_choice": 2, "cell": {"a": 12.737, "b": 21.107, "c": 21.213}, "sites": [["Ca", "8a", 0.125, 0.125, 0.125], ["Ca", "8b", 0.125, 0.125, 0.625], ["Ca", "16g", 0.125, 0.125, 0.3729], ["Ga", "32h", 0.0848, 0.3044, 0.2497], ["Ga", "32h", 0.1237, 0.2612, 0.7506], ["Se", "32h", 0.0021, 0.0932, 0.2486], ["Se", "32h", 0.016, 0.083, 0.7514], ["Se", "32h", -0.0016, 0.2502, 0.1631], ["Se", "32h", 0.0016, 0.2501, 0.6636]], "relaxed_in": "r²SCAN", "starting_structure": "a measured one from the Crystallography Open Database"}, "ground_state": {"method": "r²SCAN", "program": "our DFT code", "energy_above_hull_meV_per_atom": 0, "magnetic_order": "none"}, "notes_on_the_results": {"notes": ["VASP then ran HSE06 on four of the defect's structures and on the perfect cell, with the atoms held. Those are the states that were stable in r²SCAN or might become so, and the hybrid hasn't tested any other charge. The valence-band top is the perfect cell's highest level, moved by r²SCAN's step from its k-point to the true top, and the gap of 3.0 eV is HSE06's by our DFT code.", "As the Fermi level rises through the gap, the defect's charge goes from +1 to −1. (+1/−1) lies 1.92 eV above the valence-band top and 1.11 eV below the conduction-band bottom. It takes more than one electron at once (negative U), and there the charge 0 lies 0.49 eV higher.", "Counting from the valence-band top, the study from r²SCAN's energies, in the same gap, has (+1/−1) at 1.82 eV.", "At a charge of +1, it has 1 Se at 1.50 Å. At a charge of −1, it has 2 Ca at 2.25 to 2.33 Å, and one Ca atom has moved 1.1 Å towards it.", "HSE06 often makes so wide a gap too narrow, by a few tenths of an eV or, in the widest, by over 2 eV, so levels may lie further from one edge or both than is given, and one just inside the true gap may be missed.", "The remaining notes are on the crystal's structure and ground state.", "An estimate puts this formula's other structure higher. It rests on a stored DFT result in our DFT code's r²SCAN+rVV10, shifted by a fit to the scale of our DFT code's r²SCAN. Only the shift depends on a structure that a learned potential relaxed."]}, "run_times": {"this_property": ["Our DFT code, r²SCAN single point (56 atoms, 2×2×2 k-mesh): 39 s on 4 vCPUs (AMD EPYC).", "Our DFT code, HSE06 single point with band energies (56 atoms, 4 k-points, bands at 3 k-points): 15 min on 32 vCPUs (AMD EPYC).", "Our DFT code, r²SCAN single point with band energies (56 atoms, 3×3×3 k-mesh, bands at 4 k-points): 35 s on 16 vCPUs (AMD EPYC).", "Our DFT code, r²SCAN DFPT Γ-point phonons, permittivity and Born charges with their ground state (56 atoms, 16 k-points, further k-points of its own for the field's response): 9.6 min on 16 vCPUs (AMD EPYC).", "pydefect, finite-size charge corrections, 21 runs: 2 to 4 s each on 4 vCPUs, summing to 54 s.", "Its runs, timed or not, include those on the perfect crystal, and the semilocal search for the defect's structures."]}}